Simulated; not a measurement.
{"formula": "LaSb3O9", "space_group": "Cmcm", "property": "relaxed structure and formation energy", "method": {"name": "r²SCAN", "program": "dft", "known_error": "On oxides and halides in our tests, it missed measured formation enthalpies by 0.07 eV per atom and volumes by 1% on average. Its competing phases and elements may have used any of our builds. Put on one zero, their energies agreed within 0.13 meV per atom in nine of ten, but about one magnetic run in fifty ended in another state."}, "notes": ["A learned potential took the relaxation's first steps, and DFT finished it. No distortion of lower symmetry was looked for, except any that an order of spins or orbitals brings, so the crystal may be unstable against one.", "The values with spin–orbit coupling rest on a further run, with no atom moved. All the others leave it out.", "The hull is built from a list of measured and predicted phases of these elements, in the same method. Most of those were relaxed by a learned potential and then loosely by DFT, which in a few left the potential's cell as it was.", "A label such as Sb1 counts that element's sites, in the structure's order.", "The formation energy is relative to double hcp La, rhombohedral Sb and O₂ molecules.", "Our list of phases has no other structure of this formula, so none was compared.", "The gap in r²SCAN is typically 20 to 30% too narrow, by our tests."], "structure": {"cell": {"a": 6.556, "b": 8.894, "c": 11.816}, "sites": [["La", "4c", 0, 0.2552, 0.25], ["Sb", "4a", 0, 0, 0], ["Sb", "8f", 0, 0.3783, 0.5917], ["O", "4c", 0, 0.5607, 0.25], ["O", "8f", 0, 0.1638, 0.6151], ["O", "8f", 0, 0.3961, 0.074], ["O", "16h", 0.196, 0.112, 0.0984]], "relaxed_in": "r²SCAN", "before_relaxation": {"source": "a measured one from the Crystallography Open Database", "space_group": "P2_1/m", "cell": {"a": 5.521, "b": 11.827, "c": 5.525, "beta": 107.26}, "sites": [["La", "2e", 0.2551, 0.25, 0.745], ["Sb", "2a", 0, 0, 0], ["Sb", "4f", 0.378, 0.5916, 0.6214], ["O", "2e", 0.561, 0.25, 0.438], ["O", "4f", 0.0857, 0.5985, 0.308], ["O", "4f", 0.1627, 0.615, 0.83], ["O", "4f", 0.3079, 0.0986, 0.087], ["O", "4f", 0.3992, 0.0746, 0.6046]]}}, "values": {"formation_energy_eV_per_atom": -2.013, "energy_above_hull_meV_per_atom": 0, "cohesive_energy_eV_per_atom": 4.87, "band_gap_eV": 2.45, "gap_is_direct": true, "least_direct_gap_eV": 2.45, "density_g_per_cm3": 6.25, "volume_Å3_per_atom": 13.25, "magnetic_order": "none", "formation_energy_with_spin_orbit_eV_per_atom": -2.004, "band_gap_with_spin_orbit_eV": 2.46, "least_direct_gap_with_spin_orbit_eV": 2.46, "dimensions_of_bonding": 3, "is_polar": false, "nearest_neighbours_Å": {"Sb–O": 1.93, "La–O": 2.43}, "neighbours": {"La": "7 O (2 at 2.43, 4 at 2.55 and 1 at 2.72 Å)", "Sb1 and Sb2": "6 O at 1.93 to 2.02 Å [SbO₆ octahedron, angles 79 to 103°]", "O1 and O4": "2 Sb at 1.95 to 2.00 Å (130 to 148° apart) and 1 La at 2.55 to 2.72 Å", "O2": "2 Sb at 1.93 and 1.99 Å (129° apart)", "O3": "2 Sb at 1.96 and 2.02 Å (101° apart) and 1 La at 2.43 Å"}, "shortest_distances_of_other_pairs_Å": {"Sb–Sb": 3.06, "La–Sb": 3.73}, "lowest_mixture_of_other_formulas": [{"formula": "Sb2O5", "space_group": "C2/c", "share_of_atoms": 0.538, "formation_energy_eV_per_atom": -1.415}, {"formula": "LaSbO4", "space_group": "P2_1/c", "share_of_atoms": 0.462, "formation_energy_eV_per_atom": -2.58, "structure_is_from": "the Materials Project"}], "energy_above_that_mixture_meV_per_atom": -60}, "measured": ["Measured at an unlisted temperature, in space group P2_1/m: a = 5.521 Å, b = 11.827 Å, c = 5.525 Å and β = 107.26° (Ok et al., Journal of Materials Chemistry, 2003; COD 7204724). The relaxed volume is the same. The relaxed crystal is more symmetric than the measured one: its cell's shape differs by strains of up to 0.1%, and its atoms are displaced by up to 0.03 Å.", "Measured on LaSb3O9 (P21/m): volume 13.25 Å³/atom (293 K, diffraction)."], "notes_on_the_results": {"notes": ["The crystal's relaxation began in space group P2_1/m with 26 atoms in the primitive cell, and ended within 0.03 Å of the higher symmetry of space group Cmcm.", "Through its 7 O, La shares edges with 4 Sb, and corners with 6 Sb. Through its 6 O, Sb1 shares edges with 2 La, and corners with 6 Sb (Sb–O–Sb 129 to 130°). Through its 6 O, Sb2 shares edges with 1 La and 1 Sb, and corners with 3 La and 4 Sb (Sb–O–Sb 129 to 148°).", "The relaxed crystal is itself among the listed phases, one from the Materials Project, and the Materials Project or the COD lists a sample in its space group.", "No moments survive from a start with parallel spins.", "The band gap is direct, at Γ."]}, "run_times": {"relaxation_and_ground_state": ["The learned potential PET-MAD, first guess at the structure, which DFT may not use (26 atoms): 14 s on 4 vCPUs (AMD EPYC).", "r²SCAN single point, 2 runs (26 atoms): 8 s (18 k-points) and 27 s (24 k-points, spin-polarised) on 4 vCPUs (AMD EPYC).", "r²SCAN relaxation, 2 runs (26 atoms): 14 s (24 k-points, 7 steps) and 15 s (120 k-points, 2 steps) on 16 vCPUs (AMD EPYC).", "r²SCAN single point with band energies (26 atoms, 24 k-points, bands at 94 k-points): 12 s on 16 vCPUs (AMD EPYC).", "r²SCAN single point with band energies (26 atoms, 24 k-points, bands at 5 k-points): 11 s on 4 vCPUs (AMD EPYC).", "r²SCAN+SOC single point with band energies (26 atoms, 18 k-points, bands at 12 k-points): 15 s on 16 vCPUs (AMD EPYC).", "Together these used 19 vCPU-minutes."]}}